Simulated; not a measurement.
{"material": "Ru(0001) on CaCO₃(10−14) (calcite structure)", "family": "metal films on oxides and halides", "design": {"metal": "Ru(0001)", "substrate": "CaCO3(10-14)"}, "interface": "Ru(0001) on CaCO₃(10−14) (calcite structure)", "metal_structure": "hcp", "model": "A clean film on a clean face, at 0 K. It is strained to a common cell with at least six of its atoms to a layer, and never to a smaller one or a multiple of that, even where the two lattices match, so it usually meets the face at many different sites. The work of adhesion is the work to part them, or twice the metal's surface energy if that is less. The contact angle follows from it by the Young–Dupré equation.", "method": "r²SCAN+rVV10 with PAW at 450 eV, in the DFT code. The learned potential PET-MAD searched for the face's reconstruction and the film's placing, and DFT relaxed the lowest that it found, with the ceramic's lower half held and the film's outer layers rigid. There is no dipole correction. Each material's crystal and surface energy, and an insulator's band edges, were calculated once beforehand, and aren't among this design's timed runs.", "check_against_measurements": {"summary": "The work of adhesion was compared with published wetting, mostly read at second hand (Harding 1970, Ogino 1973, Li 1992, Gladkikh 2015, and others). Nearly all is of liquid drops, whose works were divided by 0.78, the median ratio of the liquids' measured tensions to the calculated surface energies. On 46 pairs, changes were 0.73 J/m² off, against 0.84 for predicting none, but changes of substrate alone were no better than predicting none, and Fe, Co and Ni on silica came out about 1 J/m² too low. So the least change is supported only for a change of metal. A single contact angle, fitted to all pairs, does better, at 0.60. Pairs that reacted in the laboratory were left out, though some are allowed here, such as Ti on MgO. The angle was not scored, and the height and the barrier are unchecked. Three pairs that were found later, on Y₂O₃ and BaTiO₃, were missed by 0.4 to 0.6 J/m², and leave those figures nearly as they are. Only 16 of the listed crystals were compared, so the rest are unchecked, as are films of Sb, Bi and compounds.", "properties": {"work of adhesion": {"bar": "missed, with an error in a change of 0.73 J/m² where at most 0.45 was allowed, and 73% of signs right where 80% were needed", "least_change_taken_as_resolved": "0.8 J/m²"}}, "failed": {"a work of adhesion's change between two substrates": "an error in a change of 0.68 J/m², against a bar of 0.45 and 0.60 for predicting no change"}}, "work_of_adhesion_J_per_m2": 0.81, "work_to_part_J_per_m2": 0.81, "work_to_part_before_sides_relax_J_per_m2": 0.94, "work_to_part_by_PET_MAD_J_per_m2": 0.44, "given_back_as_sides_relax_J_per_m2": {"film": 0.05, "ceramic": 0.07}, "contact_angle_degrees": 138, "metal_surface_energy_J_per_m2": 3.24, "ceramic_surface_energy_mean_of_both_faces_J_per_m2": 0.64, "first_layer_above_highest_ceramic_atom_angstrom": 2.23, "first_layer_to_nearest_ceramic_atom": {"Ru–O": {"least_angstrom": 2.26, "mean_angstrom": 2.93, "film_atoms": 13, "film_atoms_near_the_least": 4, "near_means_within_angstrom": 0.35}, "Ru–Ca": {"least_angstrom": 3.07, "mean_angstrom": 3.55, "film_atoms": 13, "film_atoms_near_the_least": 5, "near_means_within_angstrom": 0.35}, "Ru–C": {"least_angstrom": 3.09, "mean_angstrom": 3.56, "film_atoms": 13, "film_atoms_near_the_least": 6, "near_means_within_angstrom": 0.35}}, "in_the_top_angstrom_of_a_cell_of_the_bare_face": "4 O, 2 C and 2 Ca", "area_angstrom2": 80.3, "film_principal_strains": [0.0276, -0.0451], "angle_as_laid_between_film_shortest_in_plane_bond_and_face_shortest_repeat_degrees": 12.9, "k_mesh": [3, 3, 1], "electron_barrier_with_HSE06_edges_eV": 3.61, "ceramic_HSE06_gap_on_its_mesh_eV": 7.19, "barrier_range_over_the_middle_atoms_eV": 0.27, "barrier_definition": "The bulk's HSE06 conduction edge, lined up on the electrostatic potential at the slab's middle atoms, less the slab's r²SCAN+rVV10 Fermi level. The range is the span of those atoms' line-ups. That span is between single sites of a thin, relaxed slab, and isn't the mean's error. In 173 test designs the innermost atoms alone moved the mean by at most about 0.25 eV.", "bulk_HSE06_and_r2SCAN_edges_seconds_on_16_CPUs": 52, "crystals": ["CaCO₃ is indexed in R-3c, with a = 4.994 Å, c = 16.799 Å, as DFT relaxed it. It started from the Crystallography Open Database's entry 9000965, which PET-MAD relaxed first."], "structure_relaxed_by_PET_MAD": {"cell_angstrom": [[-9.463, 0.0, 0.0], [-4.192, -8.483, 0.0], [0.0, 0.0, 27.201]], "elements": ["O", "O", "O", "O", "Ca", "Ca", "C", "C", "C", "C", "O", "O", "Ca", "Ca", "O", "O", "O", "O", "O", "O", "O", "O", "O", "O", "Ca", "Ca", "C", "C", "C", "C", "O", "O", "Ca", "Ca", "O", "O", "O", "O", "O", "O", "O", "O", "O", "O", "Ca", "Ca", "C", "C", "C", "C", "O", "O", "Ca", "Ca", "O", "O", "O", "O", "O", "O", "Ru", "Ru", "Ru", "Ru", "Ru", "Ru", "Ru", "Ru", "Ru", "Ru", "Ru", "Ru", "Ru", "Ru", "Ru", "Ru", "Ru", "Ru", "Ru", "Ru", "Ru", "Ru", "Ru", "Ru", "Ru", "Ru", "Ru", "Ru", "Ru", "Ru", "Ru", "Ru", "Ru", "Ru", "Ru", "Ru", "Ru", "Ru", "Ru", "Ru", "Ru", "Ru", "Ru", "Ru", "Ru", "Ru", "Ru", "Ru", "Ru", "Ru", "Ru", "Ru"], "positions_angstrom": [[-9.842, -8.112, 5.501], [-3.015, -3.87, 5.501], [-5.586, -7.35, 5.5], [-8.222, -3.108, 5.5], [-5.049, -3.153, 6.257], [-11.877, -7.395, 6.257], [-7.999, -2.065, 6.18], [-5.363, -6.307, 6.18], [-8.808, -8.376, 6.18], [-11.444, -4.134, 6.18], [-8.759, -1.017, 6.097], [-6.123, -5.259, 6.097], [-1.65, -1.008, 6.256], [-8.478, -5.25, 6.256], [-4.014, -1.039, 6.095], [-10.842, -5.281, 6.095], [-6.969, -2.014, 6.98], [-4.334, -6.256, 6.98], [-8.304, -7.477, 6.979], [-10.939, -3.235, 6.979], [-1.645, -0.264, 8.45], [-8.472, -4.506, 8.45], [-11.208, -7.721, 8.451], [-4.381, -3.479, 8.451], [-7.845, -7.813, 9.227], [-10.48, -3.572, 9.227], [-4.042, -2.511, 9.227], [-10.869, -6.753, 9.227], [-0.628, -0.39, 9.227], [-7.456, -4.632, 9.227], [-4.721, -1.419, 9.227], [-11.548, -5.661, 9.227], [-7.066, -1.451, 9.227], [-4.431, -5.692, 9.227], [-6.777, -5.724, 9.227], [-9.412, -1.483, 9.227], [-9.882, -6.904, 10.047], [-3.04, -2.639, 10.025], [-7.131, -3.68, 10.032], [-4.498, -7.918, 10.033], [-7.262, -1.019, 11.508], [-4.471, -4.954, 11.578], [-7.335, -8.173, 11.539], [-9.938, -4.047, 11.419], [-6.55, -4.035, 12.279], [-13.333, -8.356, 12.279], [-6.906, -7.233, 12.3], [-9.641, -3.094, 12.218], [-6.231, -0.984, 12.266], [-3.431, -5.119, 12.309], [-7.552, -6.123, 12.363], [-10.237, -1.964, 12.148], [-3.101, -1.922, 12.268], [-9.923, -6.219, 12.302], [-5.421, -1.975, 12.274], [-12.296, -6.258, 12.35], [-5.822, -7.401, 12.972], [-8.706, -3.299, 13.089], [-10.225, -8.432, 13.005], [-2.953, -4.127, 12.984], [-10.451, -8.646, 15.259], [-12.962, -9.295, 15.353], [-13.475, -11.92, 15.266], [-14.068, -14.526, 15.381], [-15.445, -9.954, 15.328], [-16.051, -12.577, 15.232], [-16.564, -15.193, 15.303], [-17.966, -10.605, 15.346], [-18.554, -13.203, 15.345], [-19.116, -15.834, 15.245], [-20.429, -11.3, 15.363], [-21.048, -13.882, 15.332], [-17.403, -8.032, 15.348], [-15.118, -15.677, 17.404], [-13.442, -7.81, 17.373], [-13.974, -10.461, 17.409], [-14.568, -13.014, 17.364], [-15.926, -8.476, 17.394], [-16.482, -11.107, 17.383], [-17.039, -13.702, 17.391], [-18.451, -9.125, 17.402], [-19.0, -11.75, 17.433], [-19.553, -14.366, 17.389], [-11.473, -9.777, 17.407], [-12.059, -12.4, 17.4], [-22.06, -15.02, 17.441], [-10.445, -8.674, 19.573], [-12.952, -9.327, 19.573], [-13.514, -11.937, 19.573], [-14.075, -14.548, 19.573], [-15.458, -9.98, 19.573], [-16.02, -12.59, 19.573], [-16.582, -15.2, 19.573], [-17.964, -10.632, 19.573], [-18.526, -13.242, 19.573], [-19.088, -15.853, 19.573], [-20.47, -11.285, 19.573], [-21.032, -13.895, 19.573], [-17.402, -8.022, 19.573], [-15.098, -15.635, 21.701], [-13.412, -7.804, 21.701], [-13.974, -10.415, 21.701], [-14.536, -13.025, 21.701], [-15.918, -8.457, 21.701], [-16.48, -11.067, 21.701], [-17.042, -13.678, 21.701], [-18.425, -9.11, 21.701], [-18.987, -11.72, 21.701], [-19.549, -14.33, 21.701], [-11.468, -9.762, 21.701], [-12.03, -12.372, 21.701], [-22.055, -14.983, 21.701]]}, "structure_relaxed_by_DFT": {"cell_angstrom": [[-9.463, 0.0, 0.0], [-4.192, -8.483, 0.0], [0.0, 0.0, 27.201]], "elements": ["O", "O", "O", "O", "Ca", "Ca", "C", "C", "C", "C", "O", "O", "Ca", "Ca", "O", "O", "O", "O", "O", "O", "O", "O", "O", "O", "Ca", "Ca", "C", "C", "C", "C", "O", "O", "Ca", "Ca", "O", "O", "O", "O", "O", "O", "O", "O", "O", "O", "Ca", "Ca", "C", "C", "C", "C", "O", "O", "Ca", "Ca", "O", "O", "O", "O", "O", "O", "Ru", "Ru", "Ru", "Ru", "Ru", "Ru", "Ru", "Ru", "Ru", "Ru", "Ru", "Ru", "Ru", "Ru", "Ru", "Ru", "Ru", "Ru", "Ru", "Ru", "Ru", "Ru", "Ru", "Ru", "Ru", "Ru", "Ru", "Ru", "Ru", "Ru", "Ru", "Ru", "Ru", "Ru", "Ru", "Ru", "Ru", "Ru", "Ru", "Ru", "Ru", "Ru", "Ru", "Ru", "Ru", "Ru", "Ru", "Ru", "Ru", "Ru", "Ru", "Ru"], "positions_angstrom": [[-9.842, -8.112, 5.501], [-3.015, -3.87, 5.501], [-5.586, -7.35, 5.5], [-8.222, -3.108, 5.5], [-5.049, -3.153, 6.257], [-11.877, -7.395, 6.257], [-7.999, -2.065, 6.18], [-5.363, -6.307, 6.18], [-8.808, -8.376, 6.18], [-11.444, -4.134, 6.18], [-8.759, -1.017, 6.097], [-6.123, -5.259, 6.097], [-1.65, -1.008, 6.256], [-8.478, -5.25, 6.256], [-4.014, -1.039, 6.095], [-10.842, -5.281, 6.095], [-6.969, -2.014, 6.98], [-4.334, -6.256, 6.98], [-8.304, -7.477, 6.979], [-10.939, -3.235, 6.979], [-1.645, -0.264, 8.45], [-8.472, -4.506, 8.45], [-11.208, -7.721, 8.451], [-4.381, -3.479, 8.451], [-7.845, -7.813, 9.227], [-10.48, -3.572, 9.227], [-4.042, -2.511, 9.227], [-10.869, -6.753, 9.227], [-0.628, -0.39, 9.227], [-7.456, -4.632, 9.227], [-4.721, -1.419, 9.227], [-11.548, -5.661, 9.227], [-7.066, -1.451, 9.227], [-4.431, -5.692, 9.227], [-6.777, -5.724, 9.227], [-9.412, -1.483, 9.227], [-9.871, -6.901, 10.031], [-3.025, -2.632, 10.004], [-7.12, -3.67, 10.013], [-4.489, -7.912, 10.02], [-7.229, -1.048, 11.486], [-4.445, -4.952, 11.529], [-7.325, -8.151, 11.509], [-9.928, -4.057, 11.397], [-6.505, -4.004, 12.246], [-13.274, -8.35, 12.264], [-6.861, -7.217, 12.265], [-9.612, -3.102, 12.191], [-6.193, -0.979, 12.244], [-3.405, -5.108, 12.27], [-7.485, -6.095, 12.336], [-10.186, -1.961, 12.104], [-3.046, -1.903, 12.232], [-9.872, -6.209, 12.303], [-5.358, -1.948, 12.256], [-12.252, -6.238, 12.302], [-5.788, -7.427, 12.941], [-8.688, -3.329, 13.069], [-10.229, -8.42, 12.982], [-2.971, -4.115, 12.974], [-10.457, -8.644, 15.235], [-12.979, -9.29, 15.34], [-13.488, -11.916, 15.247], [-14.082, -14.517, 15.365], [-15.461, -9.943, 15.318], [-16.06, -12.575, 15.22], [-16.571, -15.193, 15.298], [-17.977, -10.597, 15.324], [-18.564, -13.197, 15.328], [-19.128, -15.819, 15.221], [-20.446, -11.281, 15.356], [-21.056, -13.882, 15.312], [-17.421, -8.018, 15.341], [-15.123, -15.648, 17.372], [-13.436, -7.821, 17.344], [-13.993, -10.435, 17.387], [-14.568, -13.025, 17.34], [-15.936, -8.474, 17.352], [-16.498, -11.084, 17.351], [-17.062, -13.698, 17.371], [-18.449, -9.127, 17.361], [-19.005, -11.746, 17.386], [-19.567, -14.342, 17.351], [-11.496, -9.771, 17.387], [-12.056, -12.396, 17.36], [-22.083, -15.008, 17.411], [-10.456, -8.661, 19.509], [-12.962, -9.314, 19.509], [-13.524, -11.924, 19.509], [-14.086, -14.534, 19.509], [-15.468, -9.966, 19.509], [-16.03, -12.577, 19.509], [-16.592, -15.187, 19.509], [-17.974, -10.619, 19.509], [-18.536, -13.229, 19.509], [-19.098, -15.839, 19.509], [-20.48, -11.271, 19.509], [-21.042, -13.882, 19.509], [-17.412, -8.008, 19.509], [-15.109, -15.622, 21.637], [-13.423, -7.791, 21.637], [-13.985, -10.401, 21.637], [-14.547, -13.012, 21.637], [-15.929, -8.444, 21.637], [-16.491, -11.054, 21.637], [-17.053, -13.664, 21.637], [-18.435, -9.096, 21.637], [-18.997, -11.706, 21.637], [-19.559, -14.317, 21.637], [-11.478, -9.749, 21.637], [-12.04, -12.359, 21.637], [-22.065, -14.969, 21.637]]}, "run_times": ["search of a film's placings with PET-MAD (112 atoms): 139 s on 16 vCPUs (AMD EPYC).", "r²SCAN+rVV10 relaxation of a slab, 5 runs (52 to 112 atoms): 35 to 348 s each on 16 vCPUs (AMD EPYC, Intel Xeon).", "r²SCAN+rVV10 levels of a slab (112 atoms): 127 s on 16 vCPUs (AMD EPYC)."]}